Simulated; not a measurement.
{"title": "Further dissociation, on bare Ta(110): first CoCp(CO)₂ dissociates at its bond to CO; and in this step the fragment gives CO to the face", "sort": "further dissociation", "process": "Steps of this sort occur in chemical vapour and atomic layer deposition. These molecules and this surface are one of many combinations that were calculated for comparison, and need not be a working process.", "equation": "Co(C₅H₅)(CO)* → Co(C₅H₅)* + CO*", "notation": "A star marks what is bound to the surface. Cp is cyclopentadienyl and CO is carbonyl.", "surface": "bare Ta(110), carrying the product of CoCp(CO)₂ → Co(C₅H₅)(CO)* + CO*. Its Co atom is bonded to four Ta of the face's own", "molecules": ["CoCp(CO)₂, dicarbonyl(cyclopentadienyl)cobalt"], "series": [{"series": "on several surfaces: first CoCp(CO)₂ dissociates at its bond to CO; and in this step the fragment gives CO to the face", "what_changes": "the surface", "here": "bare Ta(110)"}, {"series": "on bare Ta(110): CoCp(CO)₂ loses one CO after another, the first as it arrives from the gas", "what_changes": "the number of ligands already lost", "here": 1}], "method": {"slab": "The slab was cut from the bulk crystal, with 4 atomic layers. The lowest 2 are held at the bulk's places. The cell has r²SCAN+rVV10's own lattice constants. For this record DFT relaxed all but the 32 held atoms of the slab's 79 (CoTa₆₄C₇H₅O₂), in a periodic cell of 11.41 by 11.41 Å at 109° (1.23 nm²) that is 25 Å high.", "dft": "Plane-wave PAW DFT in our DFT code, with a cutoff of 540 eV (around which the plane waves fade out), a 3×3 mesh of k-points shifted from Γ by 0.5 and 0.5 of a step, Gaussian smearing of 0.2 eV and a dipole correction. Structures were converged on r²SCAN+rVV10's own forces, to 0.03 eV/Å unless a doubt says otherwise, by our optimiser, in which a learned potential only chooses the next point. Each energy is then a single point with a search for lower electronic states, magnetic ones included. The values in rev-vdW-DF2 and RPBE are such single points on r²SCAN+rVV10's structures, and not those methods' own minima or saddles. RPBE has no dispersion term, so can put a state that dispersion binds, as it does a large adsorbed molecule, far too high.", "search": "Paths were searched with the potential PET-MAD (PET-MAD-S 1.6, learned from r²SCAN without spin), with D3(BJ) added. From 3 choices of reacting atoms it relaxed 205 poses with the bonds half made, tried to climb from 17 of them to saddles, and drove the bonds from 20 other starts, and found 20 paths, repeats included. The choices were of these sorts: towards a Ta atom bonded to one C, one Co and ten Ta; towards a Ta atom bonded to one C, one Co, one O and ten Ta; towards a Ta atom bonded to one C, one O and ten Ta. A second learned potential made 127 further searches for saddles. 6 of the lowest paths were then tried in DFT. The record gives one that runs downhill from the gas if there is one, and otherwise the lowest, preferring those without side reactions. Each saddle has a negative curvature in DFT, and was followed down on both sides. A lower path, or another reaction altogether, may exist.", "zero_point_terms": "They are harmonic, from the vibrations of 6 atoms at and around the reacting bonds, with all the others held. Each is for r²SCAN+rVV10's own states, and needn't suit a method whose value is between others. ", "warnings": "The optimiser's points go through the program's interface for dynamics, which can warn of a trajectory's energy whenever the search jumps to an unrelated structure. A real change of electronic state at a given structure shows against its single point, and is then listed as a doubt."}, "known_errors": ["This sort of step hasn't been checked against measurements. Where 17 of our saddles' energies from the gas were set against experiments, mostly for small molecules on silicon and metals, r²SCAN+rVV10 was off by 0.38 eV on average (70% of their mean size), and too low in 16. On the same structures the error was 0.30 eV (55%) in rev-vdW-DF2, 0.28 eV (51%) in RPBE.", "In 97 random steps of this kind, searched with one potential, a second search with twice the tries found a path more than 0.1 eV lower, or one with no barrier, in 16, where barriers averaged 0.9 eV. Three slower ones hadn't ended, and neither search can find a mechanism that wasn't among its routes.", "On our structures, mostly of non-metals, VASP's single points repeated 133 of r²SCAN+rVV10's barriers to 0.008 eV on average (1% of their mean size), and 159 reaction energies to 0.012 eV (1%). A finer k-mesh moved such values by under 0.01 eV on average (under 1%), and by 0.17 eV at most.", "Energies are electronic ones, extrapolated to no smearing, with no zero-point, thermal or entropy terms and no spin–orbit coupling. They hold for this slab and coverage, and the slab's size wasn't varied for this case."], "doubts": ["Some of these results are doubtful; see the notes after them."], "reacting_bonds": {"site_and_mechanism": "towards a Ta atom bonded to one C, one Co, one O and ten Ta", "bonds_to_break": ["Co65–C78"]}, "outcome": "One saddle was found on the path.", "values": [{"quantity": "barrier", "definition": "The energy of the saddle less that of the surface before the step.", "eV": {"r²SCAN+rVV10": 0.9, "rev-vdW-DF2": 0.91, "RPBE": 0.85}, "agreement": "The slab's 2 methods with dispersion span 0.01 eV, or 1% of r²SCAN+rVV10's value.", "zero_point_term_to_add_eV": {"r²SCAN+rVV10": -0.02}}, {"quantity": "reverse barrier", "definition": "The energy of the saddle less that of the path's end.", "eV": {"r²SCAN+rVV10": 1.03, "rev-vdW-DF2": 0.99, "RPBE": 1.05}, "agreement": "The slab's 2 methods with dispersion span 0.04 eV, or 4% of r²SCAN+rVV10's value.", "zero_point_term_to_add_eV": {"r²SCAN+rVV10": -0.01}}, {"quantity": "reaction energy", "definition": "The energy of the path's end less that of the surface before the step. It's negative where the step releases energy. The product is the minimum in which this path ends, and may not be the lowest.", "eV": {"r²SCAN+rVV10": -0.13, "rev-vdW-DF2": -0.08, "RPBE": -0.19}, "agreement": "The slab's 2 methods with dispersion agree on the sign, and span 0.05 eV, or 38% of r²SCAN+rVV10's value. RPBE, without dispersion, has the same sign as r²SCAN+rVV10.", "zero_point_term_to_add_eV": {"r²SCAN+rVV10": -0.01}}], "notes": ["A separate search over sites and conformers found no product of this equation alone that lies more than 0.05 eV below this path's.", "The first search's path had its top at +0.90 eV from the surface before the step in r²SCAN+rVV10, and a saddle at which none of the step's bonds was clearly changing. So the search was repeated from another seed. That gave a path whose saddles and end reach +0.89 eV, and whose last energy, with any further reactions, is -0.12 eV. It was less sound or not clearly better, so this record gives the first. The first's last energy is -0.12 eV.", "No rate is given, since the barrier or the vibrations that were calculated don't support one.", "In rev-vdW-DF2 the atoms' moments differ much from r²SCAN+rVV10's in the saddle.", "In RPBE the atoms' moments differ much from r²SCAN+rVV10's in the saddle."], "states": {"about": "All of these are r²SCAN+rVV10's, unless a key names another method. An atom's number is its place in the cell, and a bonded neighbour is any atom within about 1.3 times the sum of the covalent radii, which at a saddle can be a mere contact. Energies count from the surface before the step, with any arriving gas far away. An imaginary wavenumber is from DFT's curvature along a direction that the optimiser's model gave, so its size is a lower limit. Atoms' moments are Hirshfeld's. A d band's centre is taken from 10 eV below the Fermi level to 5 eV above. The dipole is the whole cell's, and is positive where its positive end is on top.", "in_order": [{"state": "the surface before the step", "is": "a minimum", "energy_eV": 0.0, "lengths_Å": {"Co65–C78": 1.9}, "bonded_neighbours_Å": {"Co65": "C78 1.90, C68 2.08, C69 2.08, C67 2.09, C70 2.10, C66 2.12, Ta54 2.49, Ta49 2.61, Ta50 2.86", "C78": "O79 1.39, Co65 1.90, Ta54 2.10, Ta50 2.20, Ta55 2.26"}, "bader_charges_e": {"Co65": 0.06, "C78": -0.47}, "work_function_eV": 4.3, "d_band_centres_from_the_fermi_level_eV": {"Co65": -1.45}, "dipole_e_Å": 0.5}, {"state": "the path's start", "is": "a minimum", "energy_eV": 0.0, "lengths_Å": {"Co65–C78": 1.9}}, {"state": "the saddle", "is": "a saddle", "energy_eV": 0.9, "lengths_Å": {"Co65–C78": 3.11}, "imaginary_wavenumber_per_cm": 52, "bonded_neighbours_Å": {"Co65": "C68 2.07, C67 2.09, C69 2.11, C66 2.13, C70 2.16, Ta53 2.42, Ta54 2.51, Ta49 2.51", "C78": "O79 1.34, Ta54 2.01, Ta55 2.18, Ta50 2.23"}, "bader_charges_e": {"Co65": -0.27, "C78": -0.41}, "moments_muB": {"cell": 0.8, "Co65": 0.83, "C78": 0.04}, "work_function_eV": 4.44, "dipole_e_Å": 0.4, "other_bonds_since_the_reactants": "Ta53–Co65 formed, and Ta50–Co65 parted"}, {"state": "the path's end", "is": "a minimum", "energy_eV": -0.13, "lengths_Å": {"Co65–C78": 4.01}, "bonded_neighbours_Å": {"Co65": "C68 2.09, C67 2.11, C69 2.12, C66 2.12, C70 2.13, Ta58 2.39, Ta53 2.41, Ta54 2.73, Ta57 2.75", "C78": "O79 1.36, Ta54 2.01, Ta50 2.22, Ta55 2.22"}, "bader_charges_e": {"Co65": -0.49, "C78": -0.48}, "work_function_eV": 4.43, "dipole_e_Å": 0.4, "other_bonds_since_the_reactants": "Ta53–Co65, Ta57–Co65 and Ta58–Co65 formed, and Ta49–Co65 and Ta50–Co65 parted"}]}, "structures": {"about": "Positions in Å of the reacting groups and the atoms that hold them, with the vacuum along +z. The slab is periodic in its plane, so two bonded atoms may be printed a cell apart. The minima and saddles are r²SCAN+rVV10's.", "the path's start": "Ta50 2.79 8.05 12.92; Ta54 5.86 8.10 12.86; Ta55 4.80 10.73 12.94; Co65 4.70 7.13 14.85; C78 4.40 8.88 14.16; O79 3.34 9.75 14.34", "the saddle": "Ta50 2.80 8.02 12.94; Ta54 5.71 8.05 13.04; Ta55 4.77 10.83 12.90; Co65 5.47 6.23 14.75; C78 4.36 9.07 14.12; O79 3.27 9.83 14.33", "the path's end": "Ta50 2.80 8.07 12.93; Ta54 5.72 7.98 13.11; Ta55 4.79 10.76 12.93; Co65 7.64 6.72 14.58; C78 4.36 8.99 14.20; O79 3.28 9.80 14.34"}, "notes_on_the_results": {"doubts": ["At the saddle none of the step's own bonds is clearly forming or breaking: each is either well beyond a bond's length or little changed by the unstable mode, in which Co65 moves most. So it's either a very loose saddle or that of another motion on the way, such as a group's turning. Values that rest on it are this path's, and a better path may lie lower.", "The single point of the saddle has a force of 0.31 eV/Å, where the run that made its structure had 0.01. That run had no spin, and the single point has moments."]}, "run_times": ["search for the lowest product with the learned potential PET-MAD and D3(BJ), 2 runs (79 atoms): 165 to 409 s each on 16 vCPUs (AMD EPYC, Intel Xeon).", "first guesses at the step's saddles with the learned potential PET-MAD and D3(BJ), 3 runs (79 atoms): 149 to 309 s each on 16 vCPUs (AMD EPYC).", "relaxations with a learned potential, and not DFT, 2 runs (79 atoms): 16 to 60 s each on one shared H100.", "checks of the proposed structures with the learned potential PET-MAD and D3(BJ), 4 runs (79 atoms): 21 to 129 s each on 8 vCPUs (AMD EPYC, Intel Xeon).", "r²SCAN+rVV10 relaxation in our DFT code, with the learned potential PET-MAD choosing the steps, 10 runs (64 to 79 atoms): 250 to 4,953 s each on 16 vCPUs (AMD EPYC, Intel Xeon).", "r²SCAN+rVV10 single point in our DFT code, with a search for lower electronic states, 16 runs (64 to 79 atoms): 1,559 to 5,119 s each on 16 vCPUs (AMD EPYC, AMD EPYC 9755, Intel Xeon, Intel Xeon 6975P-C).", "r²SCAN+rVV10 relaxation of a molecule in our DFT code, with the learned potential PET-MAD choosing the steps, 2 runs (15 atoms): 43 to 126 s each on 8 vCPUs (AMD EPYC).", "r²SCAN+rVV10 single point of a molecule in our DFT code, with a search for lower electronic states (15 atoms): 55 s on 8 vCPUs (AMD EPYC).", "search for the step's paths with the learned potential PET-MAD and D3(BJ), 2 runs (79 atoms): 579 to 643 s each on 16 vCPUs (AMD EPYC, Intel Xeon).", "searches for saddles and their ends with a learned potential, and not DFT, 6 runs (79 atoms): 3 to 113 s each on one shared H100.", "turning groups about their bonds, with no energies, 2 runs: 2 s each on 4 vCPUs (AMD EPYC, Intel Xeon).", "r²SCAN+rVV10 search for saddles and their ends in our DFT code, with the learned potential PET-MAD choosing the steps, 2 runs (79 atoms): 6,362 to 9,453 s each on 16 vCPUs (AMD EPYC, Intel Xeon).", "rev-vdW-DF2 single point in our DFT code, with a search for lower electronic states (79 atoms): 1,570 s on 16 vCPUs (Intel Xeon 6975P-C).", "RPBE single point in our DFT code, with a search for lower electronic states (79 atoms): 1,345 s on 16 vCPUs (Intel Xeon 6975P-C).", "rev-vdW-DF2 single points on 2 structures in our DFT code, with a search for lower electronic states, 2 runs (79 atoms): 831 to 2,041 s each on 32 vCPUs (AMD EPYC, Intel Xeon).", "RPBE single points on 2 structures in our DFT code, with a search for lower electronic states, 2 runs (79 atoms): 1,050 to 1,431 s each on 32 vCPUs (AMD EPYC 9755, Intel Xeon).", "r²SCAN+rVV10 force constants by finite differences in our DFT code, 4 runs (79 atoms): 3,849 to 4,876 s each on 16 vCPUs (AMD EPYC 9755, Intel Xeon, Intel Xeon 6975P-C).", "r²SCAN+rVV10 search for saddles and their ends in our DFT code, with the learned potential PET-MAD choosing the steps (79 atoms): 13,442 s on 32 vCPUs (AMD EPYC).", "r²SCAN+rVV10 single point in our DFT code, with a search for lower electronic states, 3 runs (79 atoms): 771 to 1,470 s each on 32 vCPUs (AMD EPYC, AMD EPYC 9755, Intel Xeon).", "r²SCAN+rVV10 force constants by finite differences in our DFT code (79 atoms): 3,571 s on 32 vCPUs (AMD EPYC)."]}